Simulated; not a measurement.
{"formula": "Rb2IrH7", "space_group": "C2/c", "property": "band gap under pressure", "method": {"name": "r²SCAN, from cells of slightly less and more volume with the shape and atoms relaxed, at 0 K", "program": "dft", "known_error": "In our tests of r²SCAN on nine mostly stiff crystals without moments, the gap's dE/d ln V was on average 1.0 eV from the measured one and its dE/dP 7 meV per GPa, though a soft crystal's error per GPa can be many times that."}, "notes": ["The slopes leave out spin–orbit coupling, which can change them.", "The remaining notes are on the crystal's structure and ground state.", "The gap in r²SCAN is typically 20 to 30% too narrow, by our tests.", "With spin–orbit coupling a gap in r²SCAN is usually too narrow, so it needn't be nearer the real one than the gap without."], "caution": "Some of these results are doubtful; see the notes after them.", "values": {"gap_slope_with_pressure_meV_per_GPa": 134, "gap_slope_with_log_volume_eV": -1.46, "least_direct_gap_slope_with_log_volume_eV": -1.47, "hydrostatic_bulk_modulus_GPa": 10.9}, "structure": {"cell": {"a": 13.287, "b": 5.369, "c": 10.634, "beta": 127.02}, "sites": [["Rb", "8f", 0.1575, 0.0005, 0.0531], ["Ir", "4e", 0, 0.4964, 0.25], ["H", "4e", 0, 0.7969, 0.25], ["H", "8f", 0.0604, 0.2534, 0.2239], ["H", "8f", 0.0788, 0.4002, 0.6887], ["H", "8f", 0.1259, 0.4971, 0.4386]], "relaxed_in": "r²SCAN", "starting_structure": "a guess, made by putting other elements into another crystal's structure, and relaxing or resizing it with learned potentials"}, "ground_state": {"method": "r²SCAN", "program": "dft", "energy_above_hull_meV_per_atom": 8, "band_gap_eV": 4.31, "band_gap_with_spin_orbit_eV": 4.15, "magnetic_order": "none"}, "notes_on_the_results": {"notes": ["With 2% less and more volume (steps of 0.02 in ln V), and the shape and atoms relaxed, the pressure changes by +0.24 and −0.20 GPa, which is a bulk modulus of 10.9 GPa. Each 1% of volume changes a by 0.29%, b by 0.24% and c by 0.60%, and the angles too.", "The r²SCAN gap changes by +30 meV when squeezed and by −28 meV when stretched, so dE/d ln V is −1.46 eV and dE/dP is 133.9 meV per GPa.", "The least direct gap changes by +30 meV when squeezed and by −29 meV when stretched, so its dE/d ln V is −1.47 eV and its dE/dP is 134.7 meV per GPa.", "Its elastic constants didn't settle whether the structure is mechanically stable, and these results are for it with its symmetry kept.", "The remaining notes are on the crystal's structure and ground state.", "The crystal lies 8 meV per atom above another structure of this formula, one from our own calculations in space group P2_1."]}, "run_times": {"this_property": ["r²SCAN relaxation in a fixed cell, 9 runs (20 atoms, 160 k-points): from 6 s (2 steps) to 41 s (3 steps) on 16 vCPUs, summing to 3.1 min.", "r²SCAN single point with band energies, 3 runs (20 atoms, 45 k-points, bands at 50 k-points): 5 to 13 s each on 16 vCPUs (Intel Xeon), summing to 26 s.", "Together these used 56 vCPU-minutes."]}}